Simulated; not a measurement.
{"formula": "C14H9CuNO5", "space_group": "P2_1", "property": "surface energy and band edges", "of": {"face": "(0 1 0)", "terminations": ["H (out of C2H2), with H at 0.34 Å, Cu at 0.63 Å, CO (out of C2O3) at 0.76 Å, C at 0.96 Å, H at 1.05 Å, O (out of CO) at 1.42 Å, C2H (out of C3H2) at 1.56 Å, 2 C (out of C2H) at 1.99 Å, COH at 2.25 Å, C2H (out of C2H2) at 2.61 Å and N at 2.78 Å beneath it as cut", "H (out of C2H2), with H at 0.49 Å, H (out of C2H) at 0.57 Å, CH (out of C3H2) at 0.94 Å, C (out of CO) at 1.18 Å, C at 1.35 Å, CO2 (out of C2O3) at 1.80 Å, C at 2.35 Å, N at 2.44 Å, C2H (out of C2H2) at 2.63 Å and COH at 2.97 Å beneath it as cut"]}, "method": {"name": "r²SCAN+rVV10 on a slab", "program": "dft"}, "notes": ["The cut isn't flat, but goes round some atoms.", "The cut breaks 1.9 Cu–O (1.91 to 1.93 Å) bonds per nm², for the two new faces together.", "The slab's two sides differ, so its energy and stress are their means, and any pair of numbers is in the order of the terminations.", "The slab is bare and stoichiometric. A learned potential (PET-OMat) chose its cut.", "The remaining notes are on the crystal's structure and ground state.", "r²SCAN binds monovalent Cu in oxides too weakly against divalent Cu and the metal, by about 0.1 eV for each Cu atom in our test against measurement. So it makes Cu₂O unstable against CuO and Cu, though the real one is stable.", "Without a U, the gap in r²SCAN+rVV10 of a compound with moments on an open d shell can be several times too narrow.", "r²SCAN+rVV10 can choose the wrong magnetic order, or give one to a crystal that really has none."], "caution": "Some of these results are doubtful; see the notes after them.", "values": {"mean_surface_energy_J_per_m2": null, "ionisation_energy_eV": null, "electron_affinity_eV": null}, "structure": {"cell": {"a": 8.053, "b": 5.285, "c": 13.422, "beta": 98.33}, "sites": [["N", "2a", 0.0916, 0.0047, 0.2306], ["H", "2a", -0.0179, 0.7266, 0.3062], ["H", "2a", 0.0454, 0.5309, 0.0346], ["H", "2a", 0.0561, 0.2339, 0.4104], ["H", "2a", 0.1425, 0.5993, 0.7348], ["H", "2a", 0.1772, 0.9656, 0.8537], ["H", "2a", 0.1735, 0.3325, 0.5845], ["H", "2a", 0.1836, 0.6502, 0.2764], ["H", "2a", 0.3402, 0.5432, 0.4305], ["H", "2a", 0.4446, 0.6349, 0.6103], ["Cu", "2a", 0.4519, 0.4124, 0.8669], ["C", "2a", 0.047, 0.6523, 0.7801], ["C", "2a", 0.0657, 0.8495, 0.847], ["C", "2a", 0.0578, 0.3844, 0.0916], ["C", "2a", 0.1089, 0.7982, 0.3046], ["C", "2a", 0.1419, 0.1005, 0.4526], ["C", "2a", 0.188, 0.8775, 0.4085], ["C", "2a", 0.1965, 0.2281, 0.098], ["C", "2a", 0.2055, 0.1556, 0.5517], ["C", "2a", 0.2213, 0.0372, 0.1736], ["C", "2a", 0.3009, 0.7142, 0.4651], ["C", "2a", 0.312, 0.987, 0.6099], ["C", "2a", 0.3092, 0.2459, 0.0205], ["C", "2a", 0.3605, 0.7655, 0.5654], ["C", "2a", 0.3749, 0.0434, 0.7187], ["O", "2a", 0.263, 0.388, 0.9455], ["O", "2a", 0.3302, 0.2624, 0.7487], ["O", "2a", 0.3447, 0.8911, 0.1932], ["O", "2a", 0.4411, 0.1152, 0.0247], ["O", "2a", 0.4587, 0.8853, 0.772]], "relaxed_in": "r²SCAN+rVV10", "starting_structure": "a measured one from the Crystallography Open Database", "slab": {"atoms": 180, "thickness_A": 15.9, "surface_cell": {"a": 8.05, "b": 13.42, "gamma": 98.3}}}, "ground_state": {"method": "r²SCAN+rVV10", "program": "dft", "energy_above_hull_meV_per_atom": 222, "magnetic_order": "ferromagnetic", "kind_of_order_is_decided_in_this_method": false}, "notes_on_the_results": {"notes": ["As cut, the slab has an electric field inside, from a polar cut or from charge that passes between its sides, and it wasn't relaxed. Another termination of this face needn't have one. Such a field tilts a slab's levels, and makes its energy depend on its thickness. So its figures are unreliable, and none is given as a value.", "The remaining notes are on the crystal's structure and ground state.", "The magnetic order is undecided, since the lowest states are too close to rank with confidence."], "on_the_method": {"known_error": "None applies, since it gives no value."}}, "run_times": {"this_property": ["The learned potential PET-OMat, first guess at the structure, which DFT may not use (60 atoms): 46 s on 4 vCPUs (AMD EPYC).", "The learned potential PET-OMat, screening and relaxations of candidate slabs, 8 runs: from 10 s (at most 96 atoms) to 21 min (at most 200 atoms, 11 faces) on 16 vCPUs (AMD EPYC), summing to 49 min.", "r²SCAN+rVV10 relaxation in a fixed cell, 4 runs (8 k-points, spin-polarised, cell with vacuum): from 2.3 min (120 atoms, 9 steps) to 3.6 min (120 atoms, 16 steps) on 16 vCPUs (AMD EPYC), summing to 13 min.", "r²SCAN+rVV10 single point, 18 runs (spin-polarised): from 19 s (60 atoms, 30 k-points) to 15 min (180 atoms, 35 k-points, cell with vacuum) on 16 vCPUs (AMD EPYC), summing to 66 min.", "r²SCAN+rVV10 single point, 2 runs (300 atoms, 30 k-points, spin-polarised, cell with vacuum): 33 to 38 min each on 32 vCPUs (Intel Xeon).", "r²SCAN+rVV10 single point with band energies, 3 runs (spin-polarised): from 21 s (60 atoms, 18 k-points, bands at 1 k-point) to 4.4 min (180 atoms, 8 k-points, bands at 18 k-points, cell with vacuum) on 16 vCPUs (AMD EPYC), summing to 8.9 min.", "HSE06 single point with band energies (60 atoms, 18 k-points, bands at 3 k-points, spin-polarised): 76 s on 32 vCPUs (AMD EPYC).", "HSE06 single point, 2 runs (120 atoms, 3 k-points, spin-polarised, cell with vacuum): 3.0 to 3.1 min each on 16 vCPUs (AMD EPYC).", "Together these used 77 vCPU-hours.", "These runs were for 6 cuts of its faces together."]}}